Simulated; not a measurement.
{"formula": "KNa2BO3", "space_group": "Pmmn", "property": "band gap under pressure", "method": {"name": "r²SCAN, from cells of slightly less and more volume with the shape and atoms relaxed, at 0 K", "program": "dft", "known_error": "In our tests of r²SCAN on nine mostly stiff crystals without moments, the gap's dE/d ln V was on average 1.0 eV from the measured one and its dE/dP 7 meV per GPa, though a soft crystal's error per GPa can be many times that."}, "notes": ["The remaining notes are on the crystal's structure and ground state.", "The gap in r²SCAN is typically 20 to 30% too narrow, by our tests."], "structure": {"origin_choice": 2, "cell": {"a": 5.581, "b": 5.983, "c": 5.55}, "sites": [["K", "2a", 0.25, 0.25, 0.0779], ["Na", "4e", 0.25, 0.5208, 0.6255], ["B", "2b", 0.25, 0.75, 0.2041], ["O", "2b", 0.25, 0.75, 0.9558], ["O", "4f", 0.5371, 0.25, 0.6648]], "relaxed_in": "r²SCAN", "starting_structure": "a measured one from the Crystallography Open Database"}, "values": {"gap_slope_with_pressure_meV_per_GPa": 101, "gap_slope_with_log_volume_eV": -5.42, "least_direct_gap_slope_with_log_volume_eV": -5.98, "hydrostatic_bulk_modulus_GPa": 53.8}, "ground_state": {"method": "r²SCAN", "program": "dft", "energy_above_hull_meV_per_atom": 0, "band_gap_eV": 3.64, "magnetic_order": "none"}, "notes_on_the_results": {"notes": ["With 2% less and more volume (steps of 0.02 in ln V), and the shape and atoms relaxed, the pressure changes by +1.13 and −1.03 GPa, which is a bulk modulus of 53.8 GPa. Each 1% of volume changes a by 0.25%, b by 0.42% and c by 0.34%.", "The r²SCAN gap changes by +110 meV when squeezed and by −107 meV when stretched, so dE/d ln V is −5.42 eV and dE/dP is 100.7 meV per GPa.", "The least direct gap changes by +121 meV when squeezed and by −118 meV when stretched, so its dE/d ln V is −5.98 eV and its dE/dP is 111.2 meV per GPa."]}, "run_times": {"this_property": ["r²SCAN relaxation in a fixed cell, 6 runs (14 atoms, 200 k-points): from 8 s (1 step) to 14 s (5 steps) on 16 vCPUs (AMD EPYC), summing to 69 s.", "r²SCAN single point with band energies, 3 runs (14 atoms, 54 k-points, bands at 43 k-points): 10 to 14 s each on 4 vCPUs, summing to 35 s.", "Together these used 21 vCPU-minutes."]}}